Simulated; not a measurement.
{"formula": "ScCo2Zn4", "space_group": "I4/mmm", "property": "magnetocrystalline anisotropy and orbital moments", "method": {"name": "r²SCAN with spin–orbit coupling, in the projected form, by second variation, summed by tetrahedra, without the spins' canting", "program": "dft", "known_error": "On 20 ferromagnetic metals in our tests, given their measured structures and orders, it had the measured easy direction for 16 and the anisotropy constant within a factor of two for 10, but another order can reverse its sign. r²SCAN has no unique form for spins that can tilt. On 60 random magnets with small cells, in the DFT code but with smearing, older PAW data and coarser k-meshes, the spin–orbit part in its multicollinear form, which we trust less, differed from the projected form's by a median of 21%, and had the other sign for 6."}, "notes": ["The anisotropy is for 0 K, and includes the dipolar energy. We haven't tested the orbital moments against measurements.", "The remaining notes are on the crystal's structure and ground state.", "r²SCAN puts the magnetic metals Cr, Fe and Co too low in energy beside many of their compounds, so one that has been made can seem unstable, most of all where that element is among its competing phases.", "r²SCAN can give a metal moments that are too large, or that the real one lacks, and can choose the wrong order."], "structure": {"cell": {"a": 6.331, "c": 4.826}, "sites": [["Sc", "2a", 0, 0, 0], ["Co", "4d", 0, 0.5, 0.25], ["Zn", "8h", 0.3049, 0.3049, 0]], "relaxed_in": "r²SCAN", "starting_structure": "a calculated one from the Alexandria database"}, "values": {"anisotropy_constant_MJ_per_m3": 0.29, "anisotropy_energy_meV_per_magnetic_atom": 0.087, "easy_axis": "[110]", "hard_axis": "c", "direction_is_clear_of_the_k_point_error": true, "orbital_moments_μB": {"spins along [110]": {"Co": 0.087}, "spins along [1 −1 0]": {"Co": 0.081}}}, "ground_state": {"method": "r²SCAN", "program": "dft", "energy_above_hull_meV_per_atom": 20, "magnetic_order": "antiferromagnetic"}, "notes_on_the_results": {"notes": ["In the calculated order, spins are parallel out to 2.41 Å, and opposed in 3/4 of the Co–Co pairs at 4.48 Å and in none at 4.83 Å. The real crystal's pattern can be another.", "Spin–orbit coupling is added to the collinear state by second variation. In r²SCAN the spin moments within atomic spheres are Co ±1.74 μB.", "The easiest direction is [110]. Spins along [1 −1 0] cost 0.087 meV per magnetic atom more, and along c, the hardest, 0.153. The barrier between the first two is K = 0.289 MJ/m³, to within about 0.009 from the k-points and how they are summed. The order has less symmetry than the crystal, and this is for the domain whose spins are reversed by the shortest step along [1 −1 0] and kept by that along [110].", "In meV per magnetic atom, the energy along [1 −1 0] less that along [110] is made of +0.093 from spin–orbit coupling in second variation with smearing, +0.003 from removing the smearing and −0.008 from the dipolar fields between the atoms (without a sample's shape). Half the change in each element's spin–orbit energy is Sc +0.003, Co +0.107, Zn −0.020. That splits what two elements cause together equally between them, and would add up to the first part if second order were exact.", "Orbital moments are means over a site's atoms, projected on orthogonalised (Löwdin) atomic orbitals, in second variation, and positive where parallel to the atom's spin.", "The dipolar part is summed over the spin density of the run without spin–orbit coupling. It leaves out each atom's field on itself, taking an atom to be all the points that lie nearest to it.", "In its projected form, r²SCAN sees the spin density only along the direction that is being tested, so a tilt of the spins away from that direction has no exchange field. Symmetry lets the spins cant when they lie along some of these directions. The projected form leaves out the energy of that canting, which can exceed the whole anisotropy, and reverse its sign.", "The finest k-mesh has 1,080 points. The directions' energies are summed on it by tetrahedra, which have no smearing but converge more slowly with the k-mesh. The density, the spin and orbital moments and the elements' shares have a Gaussian smearing of 0.1 eV. The PAW data and the cutoff, of 561 eV, are the defaults of the DFT code."]}, "run_times": {"this_property": ["r²SCAN single point (28 atoms, 135 k-points, spin-polarised): 47 s on 8 vCPUs (Intel Xeon).", "NumPy and SciPy, dipolar sum over the spin density: 14 s on 8 vCPUs (Intel Xeon).", "r²SCAN single point with force-theorem magnetic anisotropy, continued from the converged state (28 atoms, 135 k-points, 1,080-point k-mesh for the non-self-consistent bands, spin-polarised): 8.0 min on 8 vCPUs (Intel Xeon).", "Together these used 72 vCPU-minutes."]}}